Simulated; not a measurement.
{"formula": "Ba4Zr3TiO12", "space_group": "P4/mmm", "property": "surface energy and band edges", "of": {"face": "(1 0 1)", "terminations": ["half a plane of BaO, with ZrO2 at 0.49 Å and BaO at 0.99 Å beneath it as cut", "half a plane of BaO, with ZrO2 at 0.52 Å, BaO at 1.03 Å and TiO2 at 1.53 Å beneath it as cut"]}, "method": {"name": "r²SCAN on a slab, with HSE06 for the band edges that are marked so", "program": "dft", "known_error": "In our tests on ten faces, ionisation energies were on average 0.4 eV off in HSE06 and 0.8 in r²SCAN, and up to 1.1 and 1.7 too low (MgO), and seven faces' affinities 0.3 and 0.4 eV off on average, and up to 0.9 and 1.2; the surface energy is untested."}, "notes": ["The cut leaves half of one plane on each side, and a face that ends in a whole plane can have very different values.", "The cut breaks 25.3 Ba–O (2.84 to 2.98 Å), 5.6 Zr–O (2.08 to 2.11 Å) and 1.4 Ti–O (2.08 Å) bonds per nm², for the two new faces together.", "The slab's two sides differ, so its energy and stress are their means, and any pair of numbers is in the order of the terminations.", "The slab is bare and stoichiometric. A learned potential (PET-OMat) chose its cut and starting positions, from which r²SCAN relaxed it, with its middle held. A reconstruction may have been missed.", "The remaining notes are on the crystal's structure and ground state.", "The gap in r²SCAN is typically 20 to 30% too narrow, by our tests."], "caution": "Some of these results are doubtful; see the notes after them.", "values": {"mean_surface_energy_J_per_m2": 1.19, "ionisation_energy_eV": [4.55, 4.93], "electron_affinity_eV": [2.31, 2.69], "ionisation_energy_hse06_eV": [5.21, 5.59], "electron_affinity_hse06_eV": [1.88, 2.26], "mean_tensile_surface_stress_averaged_over_directions_N_per_m": 0.7, "outer_atoms_move_out_from_slab_middle_A": [{"O": -0.3, "Ba": -0.3}, {"O": -0.29, "Ba": -0.25}]}, "structure": {"cell": {"a": 4.165, "c": 16.566}, "sites": [["Ba", "2g", 0, 0, 0.1278], ["Ba", "2g", 0, 0, 0.3831], ["Zr", "1c", 0.5, 0.5, 0], ["Zr", "2h", 0.5, 0.5, 0.2546], ["Ti", "1d", 0.5, 0.5, 0.5], ["O", "2e", 0, 0.5, 0.5], ["O", "2f", 0, 0.5, 0], ["O", "2h", 0.5, 0.5, 0.1276], ["O", "2h", 0.5, 0.5, 0.3836], ["O", "4i", 0, 0.5, 0.2544]], "relaxed_in": "r²SCAN", "starting_structure": "a calculated one from the Materials Project", "slab": {"atoms": 200, "thickness_A": 20.2, "surface_cell": {"a": 8.33, "b": 17.08, "gamma": 90.0}}}, "ground_state": {"method": "r²SCAN", "program": "dft", "energy_above_hull_meV_per_atom": 12, "magnetic_order": "none"}, "notes_on_the_results": {"notes": ["Relaxed in a learned potential, the crystal itself gains a little by distorting, which may have lowered this surface energy by up to 0.07 J/m².", "The surface stress isn't converged with thickness: a thinner slab gives 1.1 N/m.", "Another cut of this face gives 1.27 J/m², as the mean of its two sides.", "Another cut of this face gives 1.13 J/m², as the mean of its two sides."]}, "run_times": {"this_property": ["The learned potential PET-OMat, first guess at the structure, which DFT may not use (20 atoms): 13 s on 4 vCPUs (AMD EPYC).", "The learned potential PET-OMat, screening and relaxations of candidate slabs, 3 runs (at most 128 atoms): from 47 s (1 face) to 5.6 min (14 faces) on 16 vCPUs, summing to 8.8 min.", "r²SCAN single point, 9 runs: from 9 s (20 atoms, 9 k-points, cell with vacuum) to 44 s (60 atoms, 3 k-points, cell with vacuum) on 4 vCPUs (AMD EPYC), summing to 3.5 min.", "r²SCAN single point, 15 runs: from 14 s (40 atoms, 36 k-points) to 4.8 min (200 atoms, 6 k-points, cell with vacuum) on 16 vCPUs, summing to 30 min.", "r²SCAN relaxation in a fixed cell (20 atoms, 16 k-points, cell with vacuum, 5 steps): 24 s on 4 vCPUs (AMD EPYC).", "r²SCAN relaxation in a fixed cell, 9 runs (cell with vacuum): from 25 s (60 atoms, 4 k-points, 5 steps) to 4.0 min (200 atoms, 2 k-points, 9 steps) on 16 vCPUs (AMD EPYC), summing to 14 min.", "r²SCAN single point with band energies, 5 runs (cell with vacuum): from 29 s (40 atoms, 25 k-points, bands at 23 k-points) to 13 min (200 atoms, 6 k-points, bands at 17 k-points) on 16 vCPUs (AMD EPYC), summing to 31 min.", "r²SCAN single point with band energies (20 atoms, 36 k-points, bands at 1 k-point): 10 s on 4 vCPUs (AMD EPYC).", "HSE06 single point with band energies (20 atoms, 36 k-points, bands at 2 k-points): 28 s on 16 vCPUs (AMD EPYC).", "HSE06 single point, 3 runs (cell with vacuum): from 68 s (20 atoms, 9 k-points) to 16 min (60 atoms, 3 k-points) on 16 vCPUs (AMD EPYC), summing to 28 min.", "HSE06 single point, 2 runs (120 atoms, 2 k-points, cell with vacuum): 35 to 45 min each on 32 vCPUs (Intel Xeon).", "Together these used 73 vCPU-hours.", "These runs were for 5 cuts of its faces together."]}}